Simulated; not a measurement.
{"defect": "a dangling bond on Al, backed by three N", "passivant": "O", "place": "0.7 Å into the Al₀.₂₅Ga₀.₇₅N from interface 1, the metal face, (0001), of Al₀.₂₅Ga₀.₇₅N under Si₃N₄", "stack": "Si₃N₄ on the polar faces of Al₀.₂₅Ga₀.₇₅N", "series": ["one dangling bond's passivants (at H159, a dangling bond on Al, backed by three N) in a stack of Si₃N₄ on the polar faces of Al₀.₂₅Ga₀.₇₅N, by the passivant", "O on the dangling bonds in a stack of Si₃N₄ on the polar faces of Al₀.₂₅Ga₀.₇₅N", "O, at the dangling bond that H159 leaves in a stack of Si₃N₄ on the polar faces of Al₀.₂₅Ga₀.₇₅N, and in stacks of the same bonding, by the channel's share of Al"], "model": "The clean cell has 292 atoms and is 11.5 × 11.5 Å in the plane. It repeats 12 Å of Al₀.₂₅Ga₀.₇₅N and 11 Å of amorphous Si₃N₄, with no vacuum. In the plane the Al₀.₂₅Ga₀.₇₅N has r²SCAN's lattice constant of GaN (a = 3.184 Å). About a quarter of each plane's cations are Al, at random, but its band edges are an ordered alloy's. The film is one small network of about 3.0 g/cm³, which stands in for the glass. 10% of its atoms are H, which its band edges and permittivity leave out. Interface 1 has ten Ga–N and three Al–N bonds to the film. Interface 2 has seven N–Si bonds to the film, with three threefold N atoms left unbonded to it. Both faces' bonding was chosen by counting electrons, to fill every bond and to offset the crystal's polarisation. In r²SCAN the highest filled level, which lies mostly on N in the film, is 0.5 eV over the channel's valence edge. The cell has one twofold N atom, five fourfold N atoms and one fivefold Si atom. The cell has the bonds of a model of Si₃N₄ on the polar faces of GaN. That is one of 48 networks that were annealed by switching bonds under a model of springs, with 21 H atoms on chosen sorts of site. The learned potential PET-MAD relaxed the lowest, and r²SCAN chose among eight for a low energy, a clean gap, a small field in the channel and a usual density. The cell was aged until 47 anneals and pushes with PET-MAD proposed nothing that r²SCAN put 0.01 eV lower. r²SCAN then relaxed its atoms and its period. A real interface has many local structures, and this is only one.", "method": "Plane-wave PAW DFT in our DFT code, with waves that fade out about a cutoff of 510 eV and end at 561, the one k-point (¼, ¼, ¼) and 0.01 eV of Gaussian smearing. The meta-GGA r²SCAN and the screened hybrid HSE06 each relaxed all the atoms, at a fixed lattice. The learned potential PET-MAD, which knows no charge, relaxed 12 starts of the bare defect and 86 with the passivant, and proposed their forms. Rough neutral single points, and then the relaxed states' orbitals, suggested which charges could be stable with the Fermi level between about 0.0 and 5.2 eV on HSE06's scale below. No charge past ±4 was tried, nor past ±2 in a cell that differs from the clean one only by an O atom or an added H. r²SCAN relaxed the likeliest forms, and any that were built by rule, with the charge +1, 0 or −1 when bare and +1, 0 or −1 with the passivant. In each charge that the passivated one held, it also relaxed any new form among the lowest two that another learned potential found from those forms and 32 or more distortions. For the passivated defect that search had two rounds, whose starts and forms are counted together, repeats included. The second had more and other distortions, and handed up to twice as many forms to r²SCAN. HSE06 relaxed the lowest of them, and further starts. Each charge's lowest state was then solved again with a free spin and a search for lower electronic states. A charge counts only if it stays at the defect, and its periodic images are removed by this study's own solution of Komsa and Pasquarello's model for layered dielectrics. The single points are only of the charges that HSE06 holds. So small a cell can't show a shallow level. A layer's band edges are calculated apart, in the same functional on a k-mesh, and lined up by the potential at its inner atoms. They are the bulk material's, and lack a thin layer's confinement, though a monolayer's are those of the lone sheet. A crystal's have r²SCAN's shift from spin–orbit coupling, which nothing else has, and a glass's lie in the tails of its bands. No energy has vibrations or temperature.", "known_errors": "Against 10 measured activation energies of H₂'s reaction with dangling bonds and of the H's loss, with zero-point terms, HSE06 was 0.35 eV off on average (16% of their size). That missed our marks, but beat predicting no change between like cases. The others' mean misses were: HISS 0.36 eV (17%), r²SCAN 0.39 eV (18%). At the Si and Ge of a channel, its barriers counted from H₂ in the gas were on average 0.33 eV too low (21%), and its energies to free an H atom 0.48 eV too high (18%). Some of the measured barriers count from H₂ dissolved in the oxide, which could move that first error by 0.1 eV (6%) either way. Those are all in Si, SiGe, SiC or SiO₂, and no other material's, passivant's or step's energy was checked. r²SCAN's anharmonic X–H stretches were on average 2.6% from 12 measured ones, some of them on free surfaces. That failed our check, as it did no better between like cases than predicting no change. Against 10 measured levels of dangling bonds at Si and SiC under SiO₂, HSE06 was 0.58 eV off on average (28% of the gap). That failed our check, as it did no better between like cases than predicting no change. On Si its +1/0 levels were on average 0.31 eV too low (28%), and its 0/−1 levels 0.13 eV too high (12%). On SiC those of a C adatom over a second-layer C, which may not be the measured centre, were 2.01 eV too high (62%). On the hollow site, which was tried afterwards, its +1/0 level was 0.43 eV too low (13%), and its 0/−1 level 0.92 eV too high (28%). Against 46 measured levels of main-group defects in bulk crystals, placed in the middle of such stacks' channels, HSE06 gave a value for 43, and was 0.13 eV off on average (7% of the gap). That missed our marks, but beat predicting no change between like cases. Against 24 measured levels of transition metals placed likewise, HSE06 was 0.18 eV off on average (13% of the gap). That passed our check. Against 9 measured levels in insulators, which are less surely assigned, HSE06 gave a value for 7, and was 0.54 eV off on average (8% of the insulator's calculated gap), mostly too low. That missed our marks, but beat predicting no change between like cases. Against 36 measured valence offsets at insulators, HSE06 was 0.73 eV off on average (36% of their size), mostly too low. That missed our marks, but beat predicting no change between like cases. HSE06's isotropic hyperfine couplings were a median of 22% from 9 measured ones. That missed our marks, but beat predicting no change between like cases. This stack's HSE06 barrier for holes from Al₀.₂₅Ga₀.₇₅N into amorphous Si₃N₄, at its (0001) face, is 0.83 eV (19% of the latter layer's calculated gap) under one laboratory's measurement. This stack's HSE06 barrier for electrons from Al₀.₂₅Ga₀.₇₅N into amorphous Si₃N₄, at its (0001) face, is 0.70 eV (94%) over one laboratory's measurement. At the nitride's K centre (a dangling bond on Si with three N behind it), HSE06 had the neutral's spin on that Si, as measured, at 6 of 6 sites, and the measured negative U at 2 of 6 sites (with no value at 1). The mean of its two levels was 1.22 eV too low (27% of the gap). This is no independent check. A 4×4 k-mesh moved r²SCAN's formation energies of seven defects by up to 0.03 eV (about 1%) in a stack on Si that is 12 Å wide, and a Si vacancy's by 0.18 eV (about 5%) in one of 11 Å. The search for forms had one round unless the method says two, and it can miss a lower one, above all in a glass. After one round, a harder search put some charge over 0.1 eV lower in r²SCAN in 18 of 70 random defects, by 0.55 eV on average (19% of those formation energies) and up to 1.3. After two, a third round did so in 8 of 50 others, by 0.47 eV on average (23% of those formation energies) and up to 1.0. A state with fewer than two unpaired electrons had our DFT code's light search for lower electronic states, and its standard one lowered none of 180 such states. In 139 defects, VASP's r²SCAN levels on the same structures differed by 0.02 eV on average (0.8% of the first layer's HSE06 gap). In 73 cases drawn at random, a wider search from another seed found a passivated form over 0.1 eV lower in r²SCAN for 21, by up to 3.44 eV (74% of its binding energy). In 69 cases, VASP's r²SCAN binding energy on the same structures differed by 0.03 eV on average (0.5%).", "notes": ["The stack was built round an H atom at this site, so a larger passivant may have less room than one that was there as the insulator grew.", "In each charge the search preferred forms in which the passivant stays as a cap on that atom. One with other bonds can be lower.", "In HSE06 the passivant isn't only a cap, as it also bonds to other atoms: in charge −1, Si194. Such a charge's energies aren't those of one bond.", "In HSE06 the valence band of amorphous Si₃N₄ reaches into the gap of Al₀.₂₅Ga₀.₇₅N, to 0.74 eV, so a level or a Fermi level under that lies in that band.", "Bare: At a level outside the gap of Al₀.₂₅Ga₀.₇₅N, one of the two charges would in time give its carrier to those bands. It stays at the defect here, since this thin cell's gap is wider or its own atoms hold it.", "With the passivant: In HSE06's charge −1 one of the stack's own H atoms has left its bond (N185–H186), which makes another defect. Its energy and levels include that reaction.", "With the passivant: Other charges were tried only in r²SCAN, which gave none that HSE06 took up. This cell can't show a shallow level."], "conventions": "Edges, levels and orbitals count from each functional's own valence edge of Al₀.₂₅Ga₀.₇₅N, where that layer comes nearest to the bare defect. A built-in field makes that edge vary with depth, which moves any energy that changes the charge. A binding energy is what it takes to remove the passivant, and a reaction energy is negative where passivation gives energy off. An energy at an edge or at mid-gap has the Fermi level there in Al₀.₂₅Ga₀.₇₅N, and each defect in its lowest held charge. Atoms keep their numbers in the clean stack, added ones follow those, and z runs across the layers. Each near atom is at its periodic image nearest the defect, so a bond may cross the cell's edge. An IAO charge is an atom's charge in our DFT code's intrinsic atomic orbitals.", "band_edges_eV": {"HSE06": {"Al₀.₂₅Ga₀.₇₅N": {"valence": 0.0, "conduction": 3.72}, "amorphous Si₃N₄": {"valence": 0.74, "conduction": 5.18}}, "HISS": {"Al₀.₂₅Ga₀.₇₅N": {"valence": 0.0, "conduction": 4.6}, "amorphous Si₃N₄": {"valence": 0.67, "conduction": 5.94}}, "TASK": {"Al₀.₂₅Ga₀.₇₅N": {"valence": 0.0, "conduction": 3.68}, "amorphous Si₃N₄": {"valence": 0.83, "conduction": 5.34}}, "r²SCAN": {"Al₀.₂₅Ga₀.₇₅N": {"valence": 0.0, "conduction": 2.9}, "amorphous Si₃N₄": {"valence": 0.8, "conduction": 4.35}}, "G₀W₀ from HSE06, in the bulk crystal, on HSE06's scale, with no like correction to the defect's levels": {"known_error": "G₀W₀'s edges aren't shown to be better than the hybrids'. It has no vertex terms or vibrations, its gap of Si is 1.41 eV, or 26% over the 1.12 measured at room temperature, and a start from r²SCAN made seven crystals' gaps 6 to 15% narrower.", "Al₀.₂₅Ga₀.₇₅N": {"valence": -0.83, "conduction": 3.66}}}, "binding_energy_eV": {"against a free O atom": {"with both in charge −1": {"HSE06": 10.8, "HISS": 11.2, "r²SCAN": 11.07}, "at the valence edge": {"HSE06": 3.59, "HISS": 2.81, "r²SCAN": 5.14}, "at mid-gap": {"HSE06": 7.32, "HISS": 7.42, "r²SCAN": 8.04}, "at the conduction edge": {"HSE06": 10.51, "HISS": 11.11, "r²SCAN": 10.56}}}, "reaction_energy_at_mid-gap_eV": {"exchanging atoms with O₂ molecules": {"HSE06": -4.6, "HISS": -4.89, "r²SCAN": -5.21}, "from H₂O, giving off H₂": {"HSE06": -1.98, "HISS": -2.13, "r²SCAN": -2.72}}, "effect on the gap of Al₀.₂₅Ga₀.₇₅N": {"bare, it has a deep level in the gap; with the passivant, it has the charge −1 across the gap, as a fixed charge or an ionised acceptor": ["HSE06", "HISS", "r²SCAN"]}, "lowest_held_charges_as_the_Fermi_level_rises_through_that_gap": {"bare": {"HSE06": ["+1", "0"], "HISS": ["+1", "0"], "TASK": ["+1", "0"], "r²SCAN": ["+1", "0"]}, "passivated": {"HSE06": ["−1"], "HISS": ["−1"], "r²SCAN": ["−1"]}}, "charge_transition_levels_eV": {"bare": {"+1/0": {"HSE06": 3.2, "HISS": 3.7, "TASK": 2.88, "r²SCAN": 2.52}, "0/−1": {"HSE06": 4.01, "HISS": 4.69, "TASK": 3.98, "r²SCAN": 3.41}}, "passivated": "No deep level was found."}, "agreement_of_the_functionals": {"spread_of_the_binding_energy_at_mid-gap": "0.72 eV, or 10% of HSE06's binding energy", "all_give_the_reaction_with_the_elements_one_sign": true, "all_give_one_effect_on_the_gap": true}, "bare_at_mid-gap_in_HSE06": [{"charge": "+1", "net_spin_moment_mu_B": 0, "atoms": [{"atom": "Al136", "bonds_angstrom": {"N129": 1.841, "N121": 1.843, "N122": 1.844}, "bond_angles_degrees": [118.4, 120.6, 121.0], "iao_charge": 1.14, "iao_charge_in_the_clean_stack": 0.92}], "largest_move_of_a_host_atom_angstrom": {"within 5 Å": 0.51, "beyond": 0.07}, "included_correction_for_periodic_images_eV": 0.11}], "passivated_in_HSE06": [{"charge": "−1", "net_spin_moment_mu_B": 0, "atoms": [{"atom": "O293", "bonds_angstrom": {"Si194": 1.606, "Al136": 1.731}, "bond_angles_degrees": [153.7], "iao_charge": -0.94}, {"atom": "Al136", "bonds_angstrom": {"O293": 1.731, "N129": 1.889, "N121": 1.914, "N122": 1.928}, "bond_angles_degrees": [98.8, 101.0, 109.7, 109.9, 116.1, 121.2], "iao_charge": 1.14, "iao_charge_in_the_clean_stack": 0.92}, {"atom": "N155", "bonds_angstrom": {"Si215": 1.717, "Si231": 1.806, "Ga150": 1.979}, "bond_angles_degrees": [86.0, 128.5, 129.0], "iao_charge": -1.04, "iao_charge_in_the_clean_stack": -0.91}, {"atom": "H156", "bonds_angstrom": {"N242": 1.022}, "iao_charge": 0.33, "iao_charge_in_the_clean_stack": 0.32}, {"atom": "N185", "bonds_angstrom": {"Si193": 1.701, "Si194": 1.768, "Si199": 1.773}, "bond_angles_degrees": [91.2, 128.3, 135.3], "iao_charge": -1.12, "iao_charge_in_the_clean_stack": -1.0}, {"atom": "H186", "bonds_angstrom": {"N291": 1.028}, "iao_charge": 0.31, "iao_charge_in_the_clean_stack": 0.3}, {"atom": "Si194", "bonds_angstrom": {"O293": 1.606, "N280": 1.762, "N185": 1.768, "N291": 1.9, "N242": 2.018}, "iao_charge": 1.55, "iao_charge_in_the_clean_stack": 1.47}, {"atom": "N277", "bonds_angstrom": {"Si197": 1.637, "Si226": 1.657}, "bond_angles_degrees": [131.2], "iao_charge": -1.18, "iao_charge_in_the_clean_stack": -1.11}], "new_bonds_angstrom": {"Al136–O293": 1.73, "H156–N242": 1.02, "N185–Si194": 1.77, "H186–N291": 1.03, "Si194–O293": 1.61}, "broken_bonds_angstrom": {"N155–H156": 2.1, "N185–H186": 2.95, "Si194–N277": 3.6}, "largest_move_of_a_host_atom_angstrom": {"within 5 Å": 2.58, "beyond": 0.62}, "included_correction_for_periodic_images_eV": 0.05, "near_atoms_angstrom": {"O293": [-0.09, -0.24, 0.83], "Al136": [0.09, 0.24, -0.83], "N129": [-1.67, -0.12, -1.42], "N121": [1.44, -0.98, -1.41], "Si194": [-0.03, 0.02, 2.41], "N122": [0.58, 2.04, -1.3], "H186": [2.2, -0.38, 1.67], "Ga150": [-2.17, -1.83, -0.58], "N291": [1.75, -0.63, 2.56], "N185": [0.4, 1.7, 2.73], "N155": [-2.78, -1.38, 1.25], "H156": [-1.25, -2.11, 2.48], "Si231": [-2.87, 0.25, 2.04], "N242": [-0.38, -1.89, 2.98], "N280": [-1.58, 0.39, 3.17], "Si229": [1.26, -2.29, 2.61], "Ga114": [-1.64, -0.18, -3.34], "Al106": [1.48, -0.97, -3.32], "N91": [0.18, 0.29, -3.94], "Si193": [1.94, 2.42, 2.72], "Si199": [-1.1, 1.95, 3.64], "Si215": [-4.3, -1.69, 1.99], "Si197": [-0.11, -2.28, 4.72], "N277": [-0.16, -1.09, 5.84], "Si226": [-1.33, -0.68, 6.95]}}], "higher_forms_with_the_passivant": {"charge −1": {"r²SCAN": [{"eV_higher": 1.45, "net_spin_moment_mu_B": 0, "new_bonds_angstrom": {"Al136–O293": 1.79, "H156–N242": 1.02, "Si229–O293": 1.63}, "broken_bonds_angstrom": {"N155–H156": 2.37, "Si229–N285": 3.09}}, {"eV_higher": 1.72, "net_spin_moment_mu_B": 0, "new_bonds_angstrom": {"Al136–O293": 1.8, "Si229–O293": 1.66}, "broken_bonds_angstrom": {"Si229–N285": 3.0}}, {"eV_higher": 1.98, "net_spin_moment_mu_B": 0, "new_bonds_angstrom": {"Al136–O293": 1.8, "H156–N242": 1.02, "H186–N291": 1.06, "Si203–N285": 2.22, "Si229–O293": 1.61}, "broken_bonds_angstrom": {"N155–H156": 2.5, "N185–H186": 1.65, "Si229–N285": 3.0}}, {"eV_higher": 2.93, "net_spin_moment_mu_B": 0, "new_bonds_angstrom": {"Al136–O293": 1.71, "H186–O293": 0.99}, "broken_bonds_angstrom": {"N185–H186": 1.73}}, {"eV_higher": 2.97, "net_spin_moment_mu_B": 0, "new_bonds_angstrom": {"Al136–O293": 1.74, "H156–O293": 0.96}, "broken_bonds_angstrom": {"N155–H156": 2.02}}, {"eV_higher": 3.08, "net_spin_moment_mu_B": 0, "new_bonds_angstrom": {"Al136–O293": 1.79, "Ga142–O293": 2.14, "Ga150–O293": 2.09}}]}}, "run_times": ["r²SCAN relaxation in our DFT code, 6 runs (291 to 292 atoms): 58 to 401 s each on 16 vCPUs (AMD EPYC).", "search of the defect's forms with the learned potential PET-MAD, 3 runs (291 to 292 atoms): 403 to 637 s each on 16 vCPUs (AMD EPYC).", "r²SCAN single point with a search for lower states in our DFT code, 4 runs (291 to 292 atoms): 137 to 522 s each on 16 vCPUs (AMD EPYC).", "r²SCAN rough single points on the proposed forms in our DFT code, 7 runs (291 to 292 atoms): 35 to 184 s each on 16 vCPUs (AMD EPYC, AMD EPYC 9755, Intel Xeon 6975P-C, Intel Xeon Platinum 8259CL).", "HSE06 relaxation in our DFT code (292 atoms): 342 s on 16 vCPUs (AMD EPYC).", "HSE06 single point with a search for lower states in our DFT code, 4 runs (291 to 292 atoms): 34 to 43 s each on one H200.", "HSE06 relaxation in our DFT code, 3 runs (291 atoms): 16 to 29 s each on one H200.", "HISS single point with a search for lower states in our DFT code, 4 runs (291 to 292 atoms): 50 to 84 s each on one H200.", "TASK single point with a search for lower states in our DFT code, 4 runs (291 to 292 atoms): 134 to 381 s each on 16 vCPUs (AMD EPYC).", "r²SCAN relaxation in our DFT code, 17 runs (292 atoms): 12 to 28 s each on one H100.", "relaxations with a learned potential, and not DFT, 4 runs (292 atoms): 4 to 14 s each on one shared H100.", "r²SCAN single point with a search for lower states in our DFT code, 3 runs (292 atoms): 12 to 16 s each on one H100.", "HSE06 relaxation in our DFT code (292 atoms): 43 s on one H100.", "HSE06 single point with a search for lower states in our DFT code (292 atoms): 44 s on one H100.", "HISS single point with a search for lower states in our DFT code (292 atoms): 60 s on one H100."]}